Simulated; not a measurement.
{"formula": "Cs2Au2SnS4", "space_group": "Fddd", "property": "lattice thermal conductivity", "of": {"temperature_K": 300}, "method": {"name": "the phonons' Boltzmann equation with three-phonon, four-phonon and isotope scattering, and wave-like tunnelling between branches, on forces from r²SCAN+rVV10", "program": "The DFT code, phono3py 4.13 and FourPhonon 1.3, with our own scripts for the force constants", "known_error": "In our test of r²SCAN near 300 K on 44 crystals that are bonded in three dimensions, it lay typically 13% above single crystals' measured values and 50% above polycrystals', and one in ten was off by a factor of 2."}, "notes": ["The conductivity is a mean over directions, for the perfect lattice as it is at 0 K, whether or not that survives to this temperature.", "The force constants were fitted to the forces in 78 randomly displaced supercells, with Born charges found by perturbation theory with r²SCAN.", "The strongest bonds set the cubic forces' share, which says little of a loosely held atom.", "The carriers' medians are weighted by the heat that each mode carries, and that of the free path needn't be the product of the other two. These medians follow whichever modes still carry the heat, so more scattering can raise them.", "The carriers' speed along a direction is only its part that way, and the figures that name no direction are of the mean.", "Branches are counted from the lowest at each wavevector.", "The phonons' mesh has 324 wavevectors, and a listed mode's share of the heat is that of all its equivalent wavevectors together. The modes nearest Γ also stand for the longer waves that the mesh misses, so their shares, and those of the lowest frequencies, depend on the mesh.", "Tunnelling between branches is in the conductivity, and is left out of the shares of the heat and of the medians.", "Wavevectors q are in the reciprocal axes of the conventional cell.", "The values leave out spin–orbit coupling.", "The remaining notes are on the crystal's structure and ground state.", "The gap in r²SCAN+rVV10 is typically 20 to 30% too narrow, by our tests.", "With spin–orbit coupling a gap in r²SCAN+rVV10 is usually too narrow, so it needn't be nearer the real one than the gap without."], "structure": {"origin_choice": 2, "cell": {"a": 6.146, "b": 14.191, "c": 24.404}, "sites": [["Cs", "16g", 0.125, 0.125, 0.3075], ["Au", "16g", 0.125, 0.125, 0.5605], ["Sn", "8a", 0.125, 0.125, 0.125], ["S", "32h", 0.0851, 0.2719, 0.4344]], "relaxed_in": "r²SCAN+rVV10", "starting_structure": "a measured one from the Crystallography Open Database"}, "values": {"conductivity_W_per_m_K": 0.71, "conductivity_by_axis_W_per_m_K": {"a": 1.2, "b": 0.54, "c": 0.43}, "isotopically_pure_conductivity_W_per_m_K": 0.72, "conductivity_in_100_nm_grains_W_per_m_K": 0.59, "conductivity_by_axis_within_one_100_nm_grain_W_per_m_K": {"a": 1.1, "b": 0.45, "c": 0.29}, "frequency_below_which_heat_is_carried_in_100_nm_grains_cm-1": {"50%": 30, "90%": 88}, "percent_of_heat_by_the_lowest_three_branches_in_100_nm_grains": 47, "lattice_thermal_diffusivity_mm2_per_s": 0.54, "isochoric_heat_capacity_MJ_per_m3_K": 1.31, "heat_carriers": {"median_free_path_nm": 11, "median_speed_km_per_s": 1.0, "median_lifetime_ps": 9.0, "percent_of_heat_capacity_that_carries_half_the_heat": 1.8}, "heat_carriers_along_the_best_direction": {"median_speed_km_per_s": 0.87, "median_lifetime_ps": 7.3, "percent_of_heat_capacity_that_carries_half_the_heat": 3.1}, "heat_carriers_along_the_worst_direction": {"median_speed_km_per_s": 0.96, "median_lifetime_ps": 32, "percent_of_heat_capacity_that_carries_half_the_heat": 0.1}, "frequency_below_which_heat_is_carried_cm-1": {"50%": 25, "90%": 80}, "percent_of_heat_by_frequency_cm-1": {"0 to 20": 41, "20 to 40": 30, "40 to 60": 13, "60 to 80": 6, "80 to 100": 4, "100 to 120": 2, "over 120": 4}, "percent_of_heat_by_branch": {"1": 23, "2": 16, "3": 16, "4": 6, "5": 6, "6": 3, "7 to 54": 29}, "modes_that_carry_the_most_heat": [{"branch": 1, "at": "q = (0, 0, 1/3)", "equivalent_wavevectors": 2, "frequency_cm-1": 5, "speed_km_per_s": 0.96, "lifetime_ps": 320, "percent_of_heat": 2.7}, {"branch": 3, "at": "q = (0, 0, 1/3)", "equivalent_wavevectors": 2, "frequency_cm-1": 10, "speed_km_per_s": 2.2, "lifetime_ps": 62, "percent_of_heat": 2.7}, {"branch": 1, "at": "q = (1/9, 1/3, 1/3)", "equivalent_wavevectors": 8, "frequency_cm-1": 13, "speed_km_per_s": 1.1, "lifetime_ps": 46, "percent_of_heat": 2.7}, {"branch": 2, "at": "q = (0, 0, 1/3)", "equivalent_wavevectors": 2, "frequency_cm-1": 5, "speed_km_per_s": 1.0, "lifetime_ps": 270, "percent_of_heat": 2.4}, {"branch": 3, "at": "q = (1/9, 0, 1/3)", "equivalent_wavevectors": 4, "frequency_cm-1": 18, "speed_km_per_s": 2.2, "lifetime_ps": 19, "percent_of_heat": 2.2}, {"branch": 2, "at": "q = (1/9, 1/3, 0)", "equivalent_wavevectors": 4, "frequency_cm-1": 12, "speed_km_per_s": 1.2, "lifetime_ps": 53, "percent_of_heat": 1.9}, {"branch": 3, "at": "q = (1/9, 0, 0)", "equivalent_wavevectors": 2, "frequency_cm-1": 17, "speed_km_per_s": 2.7, "lifetime_ps": 19, "percent_of_heat": 1.9}, {"branch": 3, "at": "q = (0, 1/3, 1/3)", "equivalent_wavevectors": 4, "frequency_cm-1": 19, "speed_km_per_s": 1.9, "lifetime_ps": 18, "percent_of_heat": 1.9}], "heat_capacity_weighted_anharmonic_linewidth_percent_of_frequency": 2.6, "cubic_forces_at_classical_thermal_displacements_percent_of_harmonic": 22, "four_phonon_percent_of_heat_carrying_phonons_scattering": 14, "tunnelling_percent_of_conductivity": 13}, "ground_state": {"method": "r²SCAN+rVV10", "program": "dft", "energy_above_hull_meV_per_atom": 0, "magnetic_order": "none"}, "notes_on_the_results": {"notes": ["The conductivity would be 18% higher without four-phonon scattering, and 1% higher in the relaxation-time approximation.", "Our own correction for the longest sound waves, which phono3py's mesh samples poorly, gives 9% of the conductivity.", "The grains' walls are taken to scatter every phonon. The conductivity in grains includes 0.09 W/(m K) of tunnelling, which was calculated again with the walls' scattering added to the modes' widths. The values by axis within one grain include tunnelling.", "Tunnelling isn't calculated again for the mean values without four-phonon scattering and with one isotope of each element, but is held at 0.09 W/(m K).", "By the fitted force constants, the lowest optical mode at Γ is 23 cm⁻¹, moving the atoms mostly along b, with 52% of its kinetic energy on Au, 21% on Cs, 14% on S and 14% on Sn; and the lowest mode of the waves that double the cell, at the zone-boundary point q = (0, 0, 1), is 11 cm⁻¹, with 45% of its kinetic energy on Au, 29% on Cs, 14% on S and 13% on Sn. Under 40 cm⁻¹ the fit can be off by tens of cm⁻¹, and can hide a weak instability. A mode can be low because its atoms are heavy, so these shares needn't show which atom is held most loosely.", "A separate calculation of its harmonic spectrum, by frozen waves, found no imaginary mode at its own wavevectors."]}, "run_times": {"this_property": ["Drawing of randomly displaced supercells: 2 s on 4 vCPUs (AMD EPYC).", "r²SCAN+rVV10 single point, 82 runs: from 12 s (54 atoms, 6 k-points) to 69 s (90 atoms, 12 k-points) on 16 vCPUs, summing to 36 min.", "r²SCAN DFPT permittivity and Born charges with their ground state (18 atoms, 45 k-points, further k-points of its own for the field's response): 36 s on 16 vCPUs (AMD EPYC).", "phono3py and FourPhonon, phonon Boltzmann transport with three-phonon scattering and randomly sampled four-phonon processes, after a fit of force constants to given forces (18 atoms, 324 three-phonon q-points): 3.7 min on 16 vCPUs (AMD EPYC).", "Together these used 11 vCPU-hours."]}}